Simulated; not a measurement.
{"formula": "Rb2PtSeS", "space_group": "Imm2", "property": "relaxed structure and formation energy", "method": {"name": "r²SCAN+rVV10", "program": "our DFT code"}, "notes": ["A learned potential took the relaxation's first steps, and DFT finished it. No distortion of lower symmetry was looked for, except any that an order of spins or orbitals brings, so the crystal may be unstable against one.", "The values with spin–orbit coupling rest on a further run, with no atom moved. All the others leave it out. In our tests on six compounds, our DFT code and VASP differed by 0.01 eV per atom on average in the coupling's effect on the formation energy.", "The hull is built from a list of measured and predicted phases of these elements, in the same method. Most of those were relaxed by a learned potential and then loosely by DFT, which in a few left the potential's cell as it was.", "In our tests the cohesive energies of 22 transition metals missed by 0.4 eV per atom on average, and a compound carries its elements' errors in proportion.", "The formation energy is relative to bcc Rb, fcc Pt, trigonal Se and orthorhombic S₈.", "Our list of phases has no other structure of this formula, so none was compared.", "The gap in r²SCAN+rVV10 is typically 20 to 30% too narrow, by our tests."], "values": {"formation_energy_eV_per_atom": -1.075, "energy_above_hull_meV_per_atom": 6, "cohesive_energy_eV_per_atom": 3.79, "band_gap_eV": 1.37, "gap_is_direct": false, "least_direct_gap_eV": 2.02, "density_g_per_cm3": 5.82, "volume_Å3_per_atom": 27.24, "magnetic_order": "none", "formation_energy_with_spin_orbit_eV_per_atom": -1.062, "band_gap_with_spin_orbit_eV": 1.32, "least_direct_gap_with_spin_orbit_eV": 1.94, "dimensions_of_bonding": 3, "is_polar": true, "nearest_neighbours_Å": {"Pt–S": 2.39, "Pt–Se": 2.48, "Rb–S": 3.36}, "neighbours": {"Rb": "3 S (2 at 3.36 and 1 at 3.46 Å) and 3 Se (1 at 3.39 and 2 at 3.46 Å)", "Pt": "2 S at 2.39 Å and 2 Se at 2.48 Å [PtS₂Se₂ square, angles 81 to 102°]", "Se": "2 Pt at 2.48 Å (97° apart) and 6 Rb (2 at 3.39 and 4 at 3.46 Å)", "S": "2 Pt at 2.39 Å (102° apart) and 6 Rb (4 at 3.36 and 2 at 3.46 Å)"}, "shortest_distances_of_other_pairs_Å": {"Rb–Pt": 3.56, "Rb–Rb": 3.7, "Pt–Pt": 3.7}, "lowest_mixture_of_other_formulas": [{"formula": "Rb2PtS2", "space_group": "Immm", "share_of_atoms": 0.5, "formation_energy_eV_per_atom": -1.105, "structure_is_from": "the Materials Project"}, {"formula": "Rb2PtSe2", "space_group": "Immm", "share_of_atoms": 0.5, "formation_energy_eV_per_atom": -1.057, "structure_is_from": "the Materials Project"}], "energy_above_that_mixture_meV_per_atom": 6}, "structure": {"cell": {"a": 3.703, "b": 9.926, "c": 7.409}, "sites": [["Rb", "4d", 0, 0.1936, 0], ["Pt", "2a", 0, 0, 0.4792], ["Se", "2b", 0, 0.5, 0.2019], ["S", "2b", 0, 0.5, 0.7761]], "relaxed_in": "r²SCAN+rVV10", "before_relaxation": {"source": "a calculated one from the Open Quantum Materials Database", "space_group": "Imm2", "cell": {"a": 3.762, "b": 10.17, "c": 7.529}, "sites": [["Rb", "4d", 0, 0.1954, 0], ["Pt", "2a", 0, 0, 0.4821], ["Se", "2b", 0, 0.5, 0.2021], ["S", "2b", 0, 0.5, 0.7825]]}}, "notes_on_the_results": {"notes": ["Through its 2 Se and 2 S, Pt shares edges with 2 Pt. That count leaves out Rb.", "No moments survive from a start with parallel spins.", "The band gap is indirect, from Γ to a point near k = (0.26, 0, 0.5). The least direct gap lies at the zone-boundary point k = (0.5, 0.5, 0.5). Here k is in the reciprocal axes of the conventional cell."], "on_the_method": {"known_error": "On compounds with a large volume per atom in our tests, it missed measured formation enthalpies by 0.06 eV per atom and volumes by 1.7% on average. Its competing phases and elements may have used any of our builds. Put on one zero, their energies agreed within 0.13 meV per atom in nine of ten, but about one magnetic run in fifty ended in another state."}}, "run_times": {"relaxation_and_ground_state": ["The learned potential PET-MAD, first guess at the structure, which DFT may not use (5 atoms): 15 s on 4 vCPUs (Intel Xeon).", "Our DFT code, r²SCAN+rVV10 single point, 3 runs (5 atoms): from 5 s (48 k-points) to 10 s (288 k-points) on 4 vCPUs, summing to 25 s.", "Our DFT code, r²SCAN+rVV10 relaxation (5 atoms, 72 k-points, 6 steps): 10 s on 4 vCPUs (AMD EPYC).", "Our DFT code, r²SCAN+rVV10 single point with band energies, 3 runs (5 atoms, 72 k-points): from 6 s (bands at 27 k-points) to 17 s (bands at 102 k-points) on 4 vCPUs, summing to 32 s.", "Our DFT code, r²SCAN+rVV10+SOC single point with band energies (5 atoms, 48 k-points, bands at 12 k-points): 10 s on 4 vCPUs (AMD EPYC).", "Together these used 6.1 vCPU-minutes."]}}